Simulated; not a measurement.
{"formula": "WAlP", "space_group": "I4mm", "property": "relaxed structure and formation energy", "method": {"name": "r²SCAN", "program": "our DFT code", "known_error": "On compounds other than oxides and halides in our tests, it missed measured formation enthalpies by 0.06 eV per atom and volumes by 1.6% on average. Its competing phases and elements may have used any of our builds. Put on one zero, their energies agreed within 0.13 meV per atom in nine of ten, but about one magnetic run in fifty ended in another state."}, "notes": ["A learned potential took the relaxation's first steps, and DFT finished it. No distortion of lower symmetry was looked for, except any that an order of spins or orbitals brings, so the crystal may be unstable against one.", "The values with spin–orbit coupling rest on a further run, with no atom moved. All the others leave it out. In our tests on six compounds, our DFT code and VASP differed by 0.01 eV per atom on average in the coupling's effect on the formation energy.", "The hull is built from a list of measured and predicted phases of these elements, in the same method. Most of those were relaxed by a learned potential and then loosely by DFT, which in a few left the potential's cell as it was.", "In our tests the cohesive energies of 22 transition metals missed by 0.4 eV per atom on average, and a compound carries its elements' errors in proportion.", "The states at the Fermi level are averaged over about 0.1 eV.", "The formation energy is relative to bcc W, fcc Al and black P (measured enthalpies usually start from red P or else from white P, which lies higher).", "Our list of phases has no other structure of this formula, so none was compared."], "values": {"formation_energy_eV_per_atom": -0.32, "energy_above_hull_meV_per_atom": 177, "cohesive_energy_eV_per_atom": 5.3, "band_gap_eV": 0.0, "states_at_fermi_level_per_eV_per_atom": 0.09, "unenhanced_sommerfeld_coefficient_mJ_per_K2_per_mol_of_atoms": 0.2, "density_g_per_cm3": 9.62, "volume_Å3_per_atom": 13.91, "magnetic_order": "none", "formation_energy_with_spin_orbit_eV_per_atom": -0.297, "band_gap_with_spin_orbit_eV": 0.0, "states_at_fermi_level_with_spin_orbit_per_eV_per_atom": 0.09, "dimensions_of_bonding": 3, "is_polar": true, "nearest_neighbours_Å": {"W–P": 2.52, "W–Al": 2.6}, "neighbours": {"W": "5 P (4 at 2.52 and 1 at 2.97 Å), 5 Al (1 at 2.60 and 4 at 2.71 Å) and 4 W at 3.19 Å", "Al": "5 W (1 at 2.60 and 4 at 2.71 Å), 5 P (1 at 2.65 and 4 at 2.69 Å) and 4 Al at 3.19 Å", "P": "5 W (4 at 2.52 and 1 at 2.97 Å) and 5 Al (1 at 2.65 and 4 at 2.69 Å)"}, "lowest_mixture_of_other_formulas": [{"formula": "AlP", "space_group": "F-43m", "share_of_atoms": 0.667, "formation_energy_eV_per_atom": -0.746, "structure_is_from": "the Materials Project"}, {"formula": "W", "share_of_atoms": 0.333}], "energy_above_that_mixture_meV_per_atom": 177}, "structure": {"cell": {"a": 3.186, "c": 8.222}, "sites": [["W", "2a", 0, 0, 0], ["Al", "2a", 0, 0, 0.3165], ["P", "2a", 0, 0, 0.6386]], "relaxed_in": "r²SCAN", "before_relaxation": {"source": "a calculated one from the Alexandria database", "space_group": "I4mm", "cell": {"a": 3.199, "c": 8.311}, "sites": [["W", "2a", 0, 0, 0], ["Al", "2a", 0, 0, 0.3157], ["P", "2a", 0, 0, 0.638]]}}, "notes_on_the_results": {"notes": ["Through its 5 P, W shares a face with 1 Al, edges with 4 W and 8 Al, and corners with 12 W (W–P–W 117 to 126°) and 5 Al. Through its 5 P, Al shares a face with 1 W, edges with 8 W and 4 Al, and corners with 5 W and 12 Al (Al–P–Al 114 to 123°).", "No lower state came from starting with parallel spins.", "Its electrons could fill whole bands, but these overlap the next by at least 0.81 eV."]}, "run_times": {"relaxation_and_ground_state": ["The learned potential PET-MAD, first guess at the structure, which DFT may not use (3 atoms): 16 s on 4 vCPUs (AMD EPYC).", "Our DFT code, r²SCAN single point, 4 runs (3 atoms): from 8 s (864 k-points, light settings) to 11 s (864 k-points, spin-polarised, light settings) on 4 vCPUs (Intel Xeon), summing to 39 s.", "Our DFT code, r²SCAN relaxation (3 atoms, 864 k-points, 6 steps): 15 s on 4 vCPUs (Intel Xeon).", "Our DFT code, r²SCAN relaxation (3 atoms, 5,400 k-points, 6 steps): 9 s on 16 vCPUs (Intel Xeon).", "Our DFT code, r²SCAN single point with band energies (3 atoms, 1,125 k-points, bands at 460 k-points): 16 s on 4 vCPUs (Intel Xeon).", "Our DFT code, r²SCAN single point with density of states (3 atoms, 4,000 k-points): 24 s on 4 vCPUs (Intel Xeon).", "Our DFT code, r²SCAN+SOC single point with density of states (3 atoms, 4,000 k-points): 16 s on 16 vCPUs (Intel Xeon).", "Together these used 14 vCPU-minutes."]}}